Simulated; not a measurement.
{"formula": "Dy3CuSiS7", "space_group": "P6_3", "property": "infrared spectrum", "method": {"name": "r²SCAN, from the harmonic vibrations at Γ and the Born charges", "program": "our DFT code", "known_error": "In our tests of r²SCAN on 200 measured infrared and Raman lines of 41 crystals, half of the frequencies were within 1.6% and nine in ten within 7%, soft ones worst, but no intensity was compared with a measurement; none of those tests used our PAW files with 4f in the core."}, "notes": ["By symmetry, the optical modes are 12E2, seen in Raman spectra alone; 11A + 11E1, seen in both Raman and infrared spectra; and 12B, seen in neither.", "Only a few kinds of bond are examined in naming a mode's motion, so it may also stretch others.", "The lines are at their harmonic, transverse frequencies. Stability away from Γ wasn't calculated. Intensities are areas, averaged over directions and for a mole of the formula as it's written. A relative one has the largest as 100, and is null where symmetry forbids the line. Brackets give the direction of the field that is absorbed. Only the main shares of the kinetic energy are given.", "The remaining notes are on the crystal's structure and ground state.", "Dy is calculated as trivalent, with its 4f electrons held in the core, so their moment and levels are left out. Its PAW file is pslibrary's, regenerated with an added f projector that was set by agreement with VASP.", "r²SCAN puts Cu's and Ag's filled d levels too high, so such a compound's gap is typically 0.6 to 1.1 eV too narrow, and can close."], "structure": {"cell": {"a": 9.862, "c": 5.689}, "sites": [["Dy", "6c", 0.1291, 0.3574, 0], ["Cu", "2a", 0, 0, 0.4563], ["Si", "2b", "1/3", "2/3", 0.5892], ["S", "2b", "1/3", "2/3", 0.2201], ["S", "6c", 0.0943, 0.257, 0.4721], ["S", "6c", 0.1067, 0.5833, 0.7378]], "relaxed_in": "r²SCAN", "starting_structure": "a calculated one from the Materials Project"}, "values": {"infrared_active_lines": 22, "strongest_line_cm-1": 259, "its_intensity_km_per_mol": 1237, "total_intensity_km_per_mol": 4956, "highest_polar_longitudinal_frequency_cm-1": 574, "lines": [{"frequency_cm-1": 49, "symmetry": "A (∥ c)", "relative_intensity": 1, "raman_active": true, "kinetic_energy": "Dy 81%"}, {"frequency_cm-1": 72, "symmetry": "A (∥ c)", "relative_intensity": 3, "raman_active": true, "kinetic_energy": "Cu 77%, Dy 18%"}, {"frequency_cm-1": 77, "symmetry": "E1 (⊥ c)", "relative_intensity": 0, "raman_active": true, "kinetic_energy": "Dy 94%"}, {"frequency_cm-1": 77, "symmetry": "E2", "relative_intensity": null, "raman_active": true, "kinetic_energy": "Dy 94%"}, {"frequency_cm-1": 86, "symmetry": "E2", "relative_intensity": null, "raman_active": true, "kinetic_energy": "Dy 88%"}, {"frequency_cm-1": 86, "symmetry": "B", "relative_intensity": null, "raman_active": false, "kinetic_energy": "Dy 95%"}, {"frequency_cm-1": 87, "symmetry": "B", "relative_intensity": null, "raman_active": false, "kinetic_energy": "Dy 88%"}, {"frequency_cm-1": 101, "symmetry": "B", "relative_intensity": null, "raman_active": false, "kinetic_energy": "Cu 98%"}, {"frequency_cm-1": 104, "symmetry": "E1 (⊥ c)", "relative_intensity": 2, "raman_active": true, "kinetic_energy": "Dy 82%"}, {"frequency_cm-1": 105, "symmetry": "E2", "relative_intensity": null, "raman_active": true, "kinetic_energy": "Dy 93%"}, {"frequency_cm-1": 118, "symmetry": "E2", "relative_intensity": null, "raman_active": true, "kinetic_energy": "Cu 60%, S 32%"}, {"frequency_cm-1": 125, "symmetry": "B", "relative_intensity": null, "raman_active": false, "kinetic_energy": "Dy 95%"}, {"frequency_cm-1": 130, "symmetry": "E1 (⊥ c)", "relative_intensity": 15, "raman_active": true, "kinetic_energy": "Cu 49%, Dy 25%, S 25%"}, {"frequency_cm-1": 138, "symmetry": "E1 (⊥ c)", "relative_intensity": 40, "raman_active": true, "kinetic_energy": "S 58%, Si 20%, Dy 20%"}, {"frequency_cm-1": 140, "symmetry": "A (∥ c)", "relative_intensity": 11, "raman_active": true, "kinetic_energy": "Dy 68%, S 26%"}, {"frequency_cm-1": 153, "symmetry": "A (∥ c)", "relative_intensity": 0, "raman_active": true, "kinetic_energy": "S 55%, Dy 35%"}, {"frequency_cm-1": 157, "symmetry": "E2", "relative_intensity": null, "raman_active": true, "kinetic_energy": "S 60%, Si 25%"}, {"frequency_cm-1": 172, "symmetry": "A (∥ c)", "relative_intensity": 57, "raman_active": true, "kinetic_energy": "S 66%, Dy 25%"}, {"frequency_cm-1": 176, "symmetry": "E1 (⊥ c)", "relative_intensity": 9, "raman_active": true, "kinetic_energy": "S 91%"}, {"frequency_cm-1": 178, "symmetry": "B", "relative_intensity": null, "raman_active": false, "kinetic_energy": "S 72%, Si 15%"}, {"frequency_cm-1": 187, "symmetry": "E2", "relative_intensity": null, "raman_active": true, "kinetic_energy": "S 95%"}, {"frequency_cm-1": 202, "symmetry": "E1 (⊥ c)", "relative_intensity": 2, "raman_active": true, "kinetic_energy": "S 94%"}, {"frequency_cm-1": 213, "symmetry": "B", "relative_intensity": null, "raman_active": false, "kinetic_energy": "S 92%"}, {"frequency_cm-1": 221, "symmetry": "A (∥ c)", "relative_intensity": 1, "raman_active": true, "kinetic_energy": "S 89%"}, {"frequency_cm-1": 224, "symmetry": "E2", "relative_intensity": null, "raman_active": true, "kinetic_energy": "S 97%"}, {"frequency_cm-1": 231, "symmetry": "E2", "relative_intensity": null, "raman_active": true, "kinetic_energy": "S 95%"}, {"frequency_cm-1": 233, "symmetry": "E1 (⊥ c)", "relative_intensity": 17, "raman_active": true, "kinetic_energy": "S 94%"}, {"frequency_cm-1": 244, "symmetry": "A (∥ c)", "relative_intensity": 2, "raman_active": true, "kinetic_energy": "S 96%"}, {"frequency_cm-1": 252, "symmetry": "B", "relative_intensity": null, "raman_active": false, "kinetic_energy": "S 99%"}, {"frequency_cm-1": 259, "symmetry": "E1 (⊥ c)", "relative_intensity": 100, "raman_active": true, "kinetic_energy": "S 84%"}, {"frequency_cm-1": 265, "symmetry": "E2", "relative_intensity": null, "raman_active": true, "kinetic_energy": "S 93%"}, {"frequency_cm-1": 270, "symmetry": "B", "relative_intensity": null, "raman_active": false, "kinetic_energy": "S 96%"}, {"frequency_cm-1": 295, "symmetry": "A (∥ c)", "relative_intensity": 9, "raman_active": true, "kinetic_energy": "S 84%, Si 15%"}, {"frequency_cm-1": 296, "symmetry": "E2", "relative_intensity": null, "raman_active": true, "kinetic_energy": "S 91%"}, {"frequency_cm-1": 306, "symmetry": "E1 (⊥ c)", "relative_intensity": 2, "raman_active": true, "kinetic_energy": "S 97%"}, {"frequency_cm-1": 308, "symmetry": "B", "relative_intensity": null, "raman_active": false, "kinetic_energy": "S 89%"}, {"frequency_cm-1": 314, "symmetry": "B", "relative_intensity": null, "raman_active": false, "kinetic_energy": "S 98%", "motion": "stretches Cu–S"}, {"frequency_cm-1": 328, "symmetry": "A (∥ c)", "relative_intensity": 3, "raman_active": true, "kinetic_energy": "S 98%", "motion": "stretches Cu–S"}, {"frequency_cm-1": 336, "symmetry": "E2", "relative_intensity": null, "raman_active": true, "kinetic_energy": "S 78%, Cu 21%", "motion": "stretches Cu–S"}, {"frequency_cm-1": 340, "symmetry": "E1 (⊥ c)", "relative_intensity": 0, "raman_active": true, "kinetic_energy": "S 78%, Cu 21%", "motion": "stretches Cu–S"}, {"frequency_cm-1": 401, "symmetry": "B", "relative_intensity": null, "raman_active": false, "kinetic_energy": "S 100%"}, {"frequency_cm-1": 402, "symmetry": "A (∥ c)", "relative_intensity": 0, "raman_active": true, "kinetic_energy": "S 100%"}, {"frequency_cm-1": 503, "symmetry": "E1 (⊥ c)", "relative_intensity": 78, "raman_active": true, "kinetic_energy": "Si 61%, S 39%", "motion": "stretches Si–S"}, {"frequency_cm-1": 522, "symmetry": "E2", "relative_intensity": null, "raman_active": true, "kinetic_energy": "Si 60%, S 40%", "motion": "stretches Si–S"}, {"frequency_cm-1": 556, "symmetry": "A (∥ c)", "relative_intensity": 47, "raman_active": true, "kinetic_energy": "Si 60%, S 40%", "motion": "stretches Si–S"}, {"frequency_cm-1": 561, "symmetry": "B", "relative_intensity": null, "raman_active": false, "kinetic_energy": "Si 62%, S 38%", "motion": "stretches Si–S"}]}, "ground_state": {"method": "r²SCAN", "program": "our DFT code", "energy_above_hull_meV_per_atom": 0, "magnetic_order_without_4f_moments": "none"}, "notes_on_the_results": {"notes": ["The Born charges, as means over directions and each element's atoms, are 3.99 for Dy, 0.27 for Cu, 2.94 for Si and −2.17 for S. A line's dipole needn't follow from the mean Born charges, since their principal values run from 3.19 to 4.93 for Dy and from −2.75 to −1.47 for S."]}, "run_times": {"this_property": ["Our DFT code, r²SCAN DFPT Γ-point phonons, permittivity and Born charges with their ground state (24 atoms, 45 k-points, 288-point k-mesh for the field's response in a reduced basis): 28 min on 16 vCPUs (Intel Xeon)."]}}